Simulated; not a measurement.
{"formula": "LaTiO3", "space_group": "Pm-3m", "property": "phonon-limited electrical resistivity", "method": {"name": "An attempt at harmonic phonons and their coupling to the electrons by linear response in r²SCAN, without spin–orbit coupling", "program": "dft", "known_error": "In our tests, several metals that have been made had an imaginary phonon in PBEsol, and of the 48 that didn't, three had one in r²SCAN."}, "notes": ["The remaining notes are on the crystal's structure and ground state.", "A real form can lie above another if it is made at high pressure or temperature. DFT can also misrank two forms, as r²SCAN puts rutile above anatase, and hcp Co above bcc."], "structure": {"cell": {"a": 3.933}, "sites": [["La", "1a", 0, 0, 0], ["Ti", "1b", 0.5, 0.5, 0.5], ["O", "3c", 0, 0.5, 0.5]], "relaxed_in": "r²SCAN", "starting_structure": "a calculated one from the Materials Project"}, "values": {"resistivity_300K_microohm_cm": null}, "ground_state": {"method": "r²SCAN", "program": "dft", "energy_above_hull_meV_per_atom": 42, "magnetic_order": "none"}, "notes_on_the_results": {"notes": ["No value is given. In r²SCAN it has an imaginary harmonic phonon, of 7.3i meV at q = (0.33, 0.33, 0.33) in the reciprocal axes of the cell that is given. The crystal may distort, or be held by its atoms' own motion, or the functional may be wrong. In that phonon, O has 100% of the atoms' mean square displacement. Of the mean square motion between O and its nearest neighbours (Ti), nearly all is across the bonds. The run stops at the first phonon past about 2.5i meV, so any that it hadn't reached may be more strongly imaginary.", "The remaining notes are on the crystal's structure and ground state.", "The crystal lies 42 meV per atom above another structure of this formula, a measured one (COD 1532652) in space group Pnma."]}, "run_times": {"this_property": ["r²SCAN single point, 2 runs (5 atoms): 5 s (128 k-points) and 10 s (1,458 k-points) on 4 vCPUs (AMD EPYC).", "r²SCAN relaxation (5 atoms, 686 k-points, 2 steps): 5 s on 4 vCPUs (AMD EPYC).", "r²SCAN DFPT electron–phonon coupling with its ground state, Boltzmann resistivity and Eliashberg equations, stopped early after an imaginary phonon (5 atoms, 9×9×9 k-mesh, 3×3×3 q-mesh): 15 min on 16 vCPUs (AMD EPYC).", "Together these used 4.1 vCPU-hours."]}}